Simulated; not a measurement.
{"formula": "NiAuGa2Te4", "space_group": "I-4", "property": "Mössbauer parameters", "of": {"nucleus": "197Au"}, "method": {"name": "r²SCAN+rVV10", "program": "dft", "known_error": "Those of linear gold(I) were 11 to 38% too small, and those of square-planar gold(III) up to 1.9 mm/s off, most of all where the measured one is near zero. These runs use the DFT code's usual PAW data, as the ground state did."}, "notes": ["The hyperfine field rests on the calculated magnetic order, leaves out its orbital and dipolar parts, which can be as large, and isn't given as a value. It has hardly been tested at this nucleus, and may be several times off.", "Spin–orbit coupling is left out, which can move the gradients at and beside Au and Te. In our tests it moved some heavy elements' by next to nothing, and Bi's in Bi₂Se₃ by over half.", "The gradients are those of the magnetic state, whose order, uneven filling of the orbitals or slight distortion can give a site a gradient or an asymmetry that the structure's symmetry forbids.", "The remaining notes are on the crystal's structure and ground state.", "r²SCAN+rVV10 can give a metal moments that are too large, or that the real one lacks, and can choose the wrong order."], "structure": {"cell": {"a": 6.142, "c": 11.793}, "sites": [["Ni", "2a", 0, 0, 0], ["Au", "2c", 0, 0.5, 0.25], ["Ga", "2b", 0, 0, 0.5], ["Ga", "2d", 0, 0.5, 0.75], ["Te", "8g", 0.2355, 0.2443, 0.8824]], "relaxed_in": "r²SCAN+rVV10", "starting_structure": "a calculated one from the Open Quantum Materials Database"}, "values": {"sites": {"Au": {"isomer_shift_mm_per_s": null, "quadrupole_splitting_mm_per_s": 0.1, "Vzz_1e21_V_per_m2": 0.93, "asymmetry": 0.52, "Vzz_axis": "along c", "contact_hyperfine_field_T": null}}}, "ground_state": {"method": "r²SCAN+rVV10", "program": "dft", "energy_above_hull_meV_per_atom": 90, "magnetic_order": "antiferromagnetic"}, "notes_on_the_results": {"notes": ["The parameters are for atoms at rest. Velocities are for the γ ray of 77.3 keV. The splitting has the sign of eQVzz, for the ground level's tabulated quadrupole moment Q of +547 mb (Stone, IAEA, INDC(NDS)-0833, 2021).", "At Au the isomer shift comes out as −0.27 mm/s.", "At Au the calculation gives a contact hyperfine field of zero.", "By Löwdin's projections in the DFT code, Au's d orbitals hold 9.78 electrons, and dxy + dx²−y² − (dxz + dyz)/2 − dz² is 0.00, with z along the axis of Vzz. These counts move charge from anions to cations, so they compare only between sites with like neighbours, and to about 0.03 electron. A positive imbalance makes Vzz more positive, but uneven p orbitals, which aren't counted, often outweigh it.", "The isomer shift is against a source in Pt, from the density at the nucleus by a straight line that is fitted to the measured shifts of 12 sites. It misses those by nearly a fifth of their range, so the shift isn't given as a value."]}, "run_times": {"this_property": ["r²SCAN+rVV10 single point with electric field gradients (16 atoms, 432 k-points, spin-polarised): 4.4 min on 16 vCPUs (Intel Xeon).", "r²SCAN+rVV10 single point with electric field gradients on a coarser k-mesh as a check (16 atoms, 192 k-points, spin-polarised): 2.1 min on 16 vCPUs (Intel Xeon).", "r²SCAN+rVV10 single point (16 atoms, 216 k-points, spin-polarised): 2.2 min on 16 vCPUs (AMD EPYC).", "Together these used 2.3 vCPU-hours."]}}